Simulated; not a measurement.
{"formula": "Ti2NbC", "space_group": "R-3m", "property": "plasma frequency and Fermi velocity", "method": {"name": "r²SCAN", "program": "The DFT code and BoltzTraP2 26.3.1", "known_error": "In our tests on 28 metals, its plasma frequencies missed the measured ones by 13% in the median and were mostly too high, most of all in the magnets Fe and FeSn, at 1.7 and 2.6 times the measured."}, "notes": ["BoltzTraP2 interpolated the bands from 438 irreducible k-points. The sums over the Fermi surface are at 300 K, without spin–orbit coupling. The plasma frequency is Drude's, unscreened. All electrons are taken to have one mean free path λ, which isn't calculated. Correlations that make electrons heavier are left out."], "structure": {"cell": {"a": 3.006, "c": 22.073}, "sites": [["Ti", "6c", 0, 0, 0.2209], ["Nb", "3a", 0, 0, 0], ["C", "3b", 0, 0, 0.5]], "relaxed_in": "r²SCAN", "starting_structure": "a calculated one from the Alexandria database"}, "values": {"plasma_frequency_eV": 4.29, "rms_fermi_velocity_1e5_m_per_s": 3.11, "resistivity_times_mean_free_path_1e-16_ohm_m2": 9.31, "lowest_plasma_frequency_eV": 4.06, "highest_plasma_frequency_eV": 4.72, "resistivity_times_mean_free_path_along_best_axis_1e-16_ohm_m2": 7.28, "resistivity_times_mean_free_path_along_worst_axis_1e-16_ohm_m2": 10.8}, "ground_state": {"method": "r²SCAN", "program": "dft", "energy_above_hull_meV_per_atom": 99, "magnetic_order": "none"}, "notes_on_the_results": {"notes": ["The plasma frequency is 4.06 eV in the ab plane and 4.72 along c, with a root mean square of 4.29. On their own k-mesh, these sums have 1.05 states per eV and atom at the Fermi level.", "The resistivity times λ is 10.8 × 10⁻¹⁶ Ω m² in the ab plane and 7.28 along c, with a harmonic mean of 9.31."]}, "run_times": {"this_property": ["r²SCAN single point with band energies, 3 runs (4 atoms, 784 k-points): from 10 s (bands at 144 k-points) to 13 s (bands at 320 k-points) on 4 vCPUs (AMD EPYC), summing to 35 s.", "BoltzTraP2, band interpolation and Boltzmann transport, 2 runs (4 atoms, 4 bands): 5 s (144 irreducible k-points) and 5 s (438 irreducible k-points) on 4 vCPUs (AMD EPYC).", "Together these used 3.0 vCPU-minutes."]}}